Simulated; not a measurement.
{"formula": "Sc2Rh5B2P", "space_group": "P4/mbm", "property": "optical response and colour of a metal", "method": {"name": "r²SCAN", "program": "dft", "known_error": "In our tests on 21 metals, its reflectance near 633 nm missed the measured one by 4 percentage points in the median, but by 19 to 28 in copper, TiN and AuAl₂, and in an earlier test by 38 in VN."}, "notes": ["The spectrum is that of independent particles, without local fields or spin–orbit coupling. The free electrons' damping isn't calculated, but taken as 0.1 eV. The transitions between bands are smeared by 0.1 eV, and their lifetimes, which would smooth peaks and dips, are left out.", "A reflectance is a flat surface's at normal incidence, and the colour is that of its mirror reflection in daylight. They and ε are means over polarisations. The film is free-standing and has that mean ε, and the sunlight is AM1.5G. The sphere is far smaller than the wavelength, and a value for a range is a mean over photon energy.", "The lowest plasmon is taken as the first energy at which ε₁ rises through zero with an ε₂ under 2, or under 5 if that zero is sharp. The strongest peak of energy loss can lie far higher. Over 8 eV ε₁ often grazes zero, so the plasmon can be many eV wide, and another zero could have counted. Its energy hasn't been tested against measurement."], "values": {"unscreened_plasma_energy_of_free_electrons_eV": 3.69, "least_unscreened_plasma_energy_over_polarisations_eV": 2.08, "polarisation_of_plasmon_and_onset": "along c", "lowest_plasmon_eV": 16.23, "interband_onset_eV": null, "reflectance_percent": {"450 nm": 48, "550 nm": 49, "633 nm": 48, "650 nm": 48}, "permittivity_at_633_nm": {"ε1": 8.7, "ε2": 19}, "interband_ε2": {"0.5 eV": 34, "0.75 eV": 33, "1 eV": 23, "1.25 eV": 22, "1.5 eV": 22, "2 eV": 20, "3 eV": 16, "5 eV": 13}, "colour_CIELAB": {"L*": 76, "a*": -1, "b*": 1, "C*": 2}, "sunlight_absorbed_by_an_opaque_piece_percent": 47, "daylight_through_a_10_nm_film_percent": 22, "width_of_hyperbolic_range_eV": 0.0, "absorption_of_a_small_sphere_in_water_um2_per_um3": {"400 to 700 nm": 12, "700 to 1350 nm": 5.0}, "mean_interband_ε2_from_800_to_2500_nm": 26}, "structure": {"cell": {"a": 9.032, "c": 3.16}, "sites": [["Sc", "4g", 0.1738, 0.6738, 0], ["Rh", "2c", 0, 0.5, 0.5], ["Rh", "8j", 0.0719, 0.2117, 0.5], ["B", "4g", 0.3756, 0.8756, 0], ["P", "2a", 0, 0, 0]], "relaxed_in": "r²SCAN", "starting_structure": "a guess, made by putting other elements into another crystal's structure, and relaxing or resizing it with learned potentials"}, "ground_state": {"method": "r²SCAN", "program": "dft", "energy_above_hull_meV_per_atom": 2, "magnetic_order": "none"}, "notes_on_the_results": {"notes": ["The free electrons' plasma energy is 3.69 eV (2.1 across c and 5.7 along c). The plasmon is given for light polarised along c, where the crystal conducts best. That polarisation's ε₁ first rises through zero at 1.56 eV, but with an ε₂ of 16 that is too damped to count as a plasmon. The lowest zero that is sharp, or has little loss, is the plasmon at 16.23 eV.", "For light polarised along c, the ε₂ of the transitions between bands is already over 1 at 0.3 eV, the lowest energy that is looked at, so no onset is given. A clear window, in which it stays under 1 just above the plasmon, is looked for only where the plasmon lies under 5 eV.", "At 633 nm, depending on the polarisation, it reflects 51% across c and 43% along c, a contrast of 7 points by the unrounded values.", "The absorption of a small sphere of it in water has no strong, clear peak between 0.5 and 5 eV, but rises to 38 μm² per μm³ by 5 eV. The sphere's plasmon needs ε₁ near −3.5 and a small ε₂.", "From 0.3 eV, the lowest energy that is looked at, to 1.56 eV, ε₁ is negative for one polarisation and positive for another, and that is the widest of several such stretches. But to count as hyperbolic it has to be larger in size than ε₂ in both, and no such range is 0.05 eV wide. Within that stretch it comes nearest at 1.03 eV, where ε is 14 + 22i across c and −16 + 26i along c."]}, "run_times": {"this_property": ["r²SCAN single point with independent-particle optics (20 atoms, 224 k-points, 112-point k-mesh for the optics, 275 bands, k·p interpolation between the k-points): 7.2 min on 4 vCPUs (Intel Xeon)."]}}